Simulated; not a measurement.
{"formula": "Cu2GaAlO4", "space_group": "P-3m1", "property": "point defect", "of": {"defect": "O vacancy", "site": ["O", "2d", "1/3", "2/3", 0.0905]}, "method": {"name": "r²SCAN supercell at one k-point, searched from several starting structures in PBEsol, corrected for its size, and set against HSE06's band edges", "program": "VASP 6.6.1, with our DFT code for the band edges and the permittivity, and pydefect 0.10.1 for the correction", "known_error": "Seven anion vacancies' levels were 0.6 eV from measured ones on average; formation energies were 0.5 eV off for Schottky and Frenkel pairs, nearly all in halides, and a like calculation of neutral oxygen vacancies was 0.8 eV off."}, "notes": ["O₂ is taken as no richer than at 1000 K and 1 bar, and all else is at 0 K.", "The remaining notes are on the crystal's structure and ground state.", "r²SCAN binds monovalent Cu in oxides too weakly against divalent Cu and the metal, by about 0.1 eV for each Cu atom in our test against measurement. So it makes Cu₂O unstable against CuO and Cu, though the real one is stable.", "r²SCAN puts Cu's and Ag's filled d levels too high, so such a compound's gap is typically 0.8 to 1.5 eV too narrow, and can close."], "caution": "Some of these results are doubtful; see the notes after them.", "values": {"host_band_gap_eV": 2.89, "stable_charges": [2, 0], "further_charges_may_be_stable": true, "transition_levels": [{"charges": "+2/0", "above_valence_band_eV": 0.5, "below_conduction_band_eV": 2.39}], "formation_energy_with_fermi_level_at_valence_band_top_eV": {"+2": 2.29, "0": 3.29}, "formation_energy_with_fermi_level_in_mid_gap_eV": 3.29, "growth_for_these_energies": {"favours_the_defect": "most", "chemical_potentials_from_elements_at_0_K_eV": {"O": -1.64}, "in_equilibrium_with": ["the phases into which the crystal would decompose, in its place", "elemental Cu", "solid CuGaO₂ from the Materials Project", "solid Ga₂O₃ from the Materials Project"]}, "opposite_growth": {"chemical_potentials_from_elements_at_0_K_eV": {"O": -1.44}, "in_equilibrium_with": ["the phases into which the crystal would decompose, in its place", "solid CuGaO₂ from the Materials Project", "solid Ga₂O₃ from the Materials Project", "solid CuO from the Materials Project"], "adds_to_formation_energy_eV": 0.2}}, "structure": {"cell": {"a": 2.905, "c": 11.375}, "sites": [["Cu", "2d", "1/3", "2/3", 0.2534], ["Ga", "1a", 0, 0, 0], ["Al", "1b", 0, 0, 0.5], ["O", "2d", "1/3", "2/3", 0.0905], ["O", "2d", "1/3", "2/3", 0.4167]], "relaxed_in": "r²SCAN", "starting_structure": "a calculated one from the Open Quantum Materials Database"}, "ground_state": {"method": "r²SCAN", "program": "our DFT code", "energy_above_hull_meV_per_atom": 10, "magnetic_order": "none"}, "notes_on_the_results": {"notes": ["Charges from +2 to 0 were calculated, in a supercell of 96 atoms whose images lie 10.1 Å apart. There, at one mean-value k-point, away from Γ, VASP relaxed eight defect structures with PBEsol, and then, with r²SCAN, the best at each charge that the defect held. A relaxation stops, often at its first step in the second functional, once it is predicted to gain under 4 meV more in the first or 8 meV in the second, and that gain is counted. One that runs out of steps may have up to 50 meV left. The size correction (after Kumagai and Oba) uses a static permittivity of 6.8 to 10.7 by axis. Of two sites it is on the one that is lowest at a charge of +2, by 0.42 eV in PBEsol. Its other charges were started only there, and on another site its levels may differ.", "Aligned by the mean electrostatic potential, HSE06's valence-band top lies 0.84 eV below r²SCAN's, and its conduction-band bottom 0.31 eV above r²SCAN's, whose gap is 1.74 eV with the supercell's settings. Unless it is said below, a deep level stays put while those edges move, so its depth changes by that edge's shift.", "The level (+2/0) is where those two charges cross, but the charge +1 may be stable between them, since not every starting structure settled in the search for a distortion that traps its electron. The charge of 0 may not be stable at all, since the state at a charge of +1 may lie lower.", "At a charge of +2, its nearest Cu (at first 1.85 Å away) moves about 0.05 Å inwards, and its 3 nearest Ga (at first 1.97 Å away) move about 0.15 Å outwards. At a charge of 0, its nearest Cu (at first 1.85 Å away) moves about 0.3 Å inwards, and its 3 nearest Ga (at first 1.97 Å away) move about 0.1 Å inwards.", "These energies put the crystal 10 meV per atom above its competing phases of other formulas, which is within the functional's error, so it is taken as level with them, which narrows the chemical potentials' range or fixes them.", "No run was made at a negative charge, since the search stops where PBEsol shows no level of the defect's own for more electrons, so such a state isn't ruled out. Not every starting structure settled in the search for a distortion that traps an electron at a charge of +2, so a lower state at a charge of +1 may have been missed.", "These further numbers aren't settled. With a calculated band mass of 0.57 free-electron masses, a hydrogen-like model would bind the electron at a charge of +1 by roughly 0.37 eV, though it doesn't hold for so tight an orbit.", "The level (+2/0) lies inside r²SCAN's own valence band, and would leave the gap if it moved with that edge to HSE06's. HSE06 often makes so wide a gap too narrow, by a few tenths of an eV or, in the widest, by over 2 eV, so levels may lie further from one edge or both than is given, and one just inside the true gap may be missed. The edges' error also passes into the formation energies of charged states, and of those with a shallow or localised carrier."]}, "run_times": {"this_property": ["Our DFT code, r²SCAN single point (8 atoms, 128 k-points): 5 s on 4 vCPUs (AMD EPYC).", "Our DFT code, HSE06 single point with band energies (8 atoms, 128 k-points, bands at 3 k-points): 24 s on 16 vCPUs (AMD EPYC).", "Our DFT code, r²SCAN single point with band energies (8 atoms, 300 k-points, bands at 4 k-points): 7 s on 4 vCPUs (AMD EPYC).", "Our DFT code, r²SCAN DFPT Γ-point phonons, permittivity and Born charges with their ground state (8 atoms, 225 k-points, further k-points of its own for the field's response): 20 s on 16 vCPUs (AMD EPYC).", "pydefect, finite-size charge corrections, 6 runs: 2 to 3 s each on 4 vCPUs (AMD EPYC), summing to 17 s.", "Its runs, timed or not, include those on the perfect crystal, and any on an element, but not those behind its hull of competing phases."]}}